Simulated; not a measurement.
{"formula": "C4H14CdCl4N2", "space_group": "P2_1/c", "property": "electric field gradients and quadrupole couplings", "method": {"name": "r²SCAN+rVV10", "program": "dft", "known_error": "In our tests on 74 crystals, 83 quadrupole couplings of various elements lay typically 10% from the measured ones, and within 25% four times in five, though small ones can be far off."}, "notes": ["The gradients are for atoms at rest. Vzz is the tensor's principal value of largest size. A coupling is the size of eQVzz/h, for the isotope's tabulated quadrupole moment Q (Stone, IAEA, INDC(NDS)-0833, 2021). A site's number counts its element's sites in the structure's order.", "Our tests had no ²H, and no ¹⁴N in a molecule. Where water or a CH₃, NH₃ or NH₄ group turns, a measured coupling is an average, and can be far smaller.", "The remaining notes are on the crystal's structure and ground state.", "The gap in r²SCAN+rVV10 is typically 20 to 30% too narrow, by our tests."], "caution": "Some of these results are doubtful; see the notes after them.", "values": {"sites": {"N": {"Vzz_1e21_V_per_m2": 1.36, "asymmetry": 0.62, "isotope": "14N", "quadrupole_coupling_size_MHz": 0.674, "highest_NQR_line_MHz": 0.61}, "H1": {"Vzz_1e21_V_per_m2": 3.1, "asymmetry": 0.03, "isotope": "2H", "quadrupole_coupling_size_MHz": 0.214, "highest_NQR_line_MHz": 0.162}, "H2": {"Vzz_1e21_V_per_m2": 2.93, "asymmetry": 0.03, "isotope": "2H", "quadrupole_coupling_size_MHz": 0.203, "highest_NQR_line_MHz": 0.154}, "H3": {"Vzz_1e21_V_per_m2": 2.63, "asymmetry": 0.03, "isotope": "2H", "quadrupole_coupling_size_MHz": 0.182, "highest_NQR_line_MHz": 0.138}, "H4": {"Vzz_1e21_V_per_m2": 2.66, "asymmetry": 0.09, "isotope": "2H", "quadrupole_coupling_size_MHz": 0.184, "highest_NQR_line_MHz": 0.142}, "H5": {"Vzz_1e21_V_per_m2": 2.66, "asymmetry": 0.07, "isotope": "2H", "quadrupole_coupling_size_MHz": 0.184, "highest_NQR_line_MHz": 0.141}, "H6": {"Vzz_1e21_V_per_m2": 2.74, "asymmetry": 0.04, "isotope": "2H", "quadrupole_coupling_size_MHz": 0.189, "highest_NQR_line_MHz": 0.144}, "H7": {"Vzz_1e21_V_per_m2": 2.7, "asymmetry": 0.06, "isotope": "2H", "quadrupole_coupling_size_MHz": 0.187, "highest_NQR_line_MHz": 0.143}, "Cd": {"Vzz_1e21_V_per_m2": -10.8, "asymmetry": 0.18}, "C1": {"Vzz_1e21_V_per_m2": 4.26, "asymmetry": 0.19}, "C2": {"Vzz_1e21_V_per_m2": 0.71, "asymmetry": 0.98}, "Cl1": {"Vzz_1e21_V_per_m2": 8.7, "asymmetry": 0.34, "Vzz_axis": "at 78° to the line to its nearest atom, an H", "isotope": "35Cl", "quadrupole_coupling_size_MHz": 17.2, "highest_NQR_line_MHz": 8.76}, "Cl2": {"Vzz_1e21_V_per_m2": 8.57, "asymmetry": 0.29, "Vzz_axis": "at 84° to the line to its nearest atom, an H", "isotope": "35Cl", "quadrupole_coupling_size_MHz": 16.9, "highest_NQR_line_MHz": 8.58}}}, "structure": {"cell": {"a": 9.315, "b": 7.538, "c": 7.639, "beta": 102.44}, "sites": [["N", "4e", 0.2275, 0.0337, 0.567], ["H", "4e", 0.1587, 0.4626, 0.1552], ["H", "4e", 0.1696, -0.0228, 0.4502], ["H", "4e", 0.2512, 0.165, 0.5439], ["H", "4e", 0.3197, 0.7051, 0.168], ["H", "4e", 0.4135, 0.5145, 0.2701], ["H", "4e", 0.4041, 0.6405, 0.8864], ["H", "4e", 0.4532, 0.1864, 0.4281], ["Cd", "2a", 0, 0, 0], ["C", "4e", 0.3608, 0.5746, 0.1426], ["C", "4e", 0.4637, 0.5877, 0.0149], ["Cl", "4e", 0.0361, 0.7384, 0.7678], ["Cl", "4e", 0.2735, 0.0519, 0.0604]], "relaxed_in": "r²SCAN+rVV10", "starting_structure": "a measured one from the Crystallography Open Database"}, "ground_state": {"method": "r²SCAN+rVV10", "program": "dft", "energy_above_hull_meV_per_atom": 48, "magnetic_order": "none"}, "notes_on_the_results": {"notes": ["By Löwdin's projections, Cl1's p orbital along the axis of Vzz holds 1.84 electrons, and the two across it 1.94 each on average; Cl2's p orbital along the axis of Vzz holds 1.82 electrons, and the two across it 1.93 each on average. These counts move charge from anions to cations, so they compare only between sites with like neighbours, and to about 0.03 electron. In our tests an imbalance of under 0.2 electron followed the gradient poorly.", "Where the asymmetry is near 1, Vzz's sign and axis say little."]}, "run_times": {"this_property": ["r²SCAN+rVV10 single point with electric field gradients (50 atoms, 80 k-points): 16 s on 16 vCPUs (AMD EPYC).", "r²SCAN+rVV10 single point (50 atoms, 80 k-points): 25 s on 16 vCPUs (AMD EPYC).", "Together these used 11 vCPU-minutes."]}}